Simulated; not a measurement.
{"formula": "Sr3Ca4Mg", "space_group": "P4/mmm", "property": "plasma frequency and Fermi velocity", "method": {"name": "r²SCAN", "program": "The DFT code and BoltzTraP2 26.3.1", "known_error": "In our tests on 28 metals, its plasma frequencies missed the measured ones by 13% in the median and were mostly too high, most of all in the magnets Fe and FeSn, at 1.7 and 2.6 times the measured."}, "notes": ["BoltzTraP2 interpolated the bands from 2640 irreducible k-points. The sums over the Fermi surface are at 300 K, without spin–orbit coupling. The plasma frequency is Drude's, unscreened. All electrons are taken to have one mean free path λ, which isn't calculated. Correlations that make electrons heavier are left out."], "structure": {"cell": {"a": 4.12, "c": 21.231}, "sites": [["Sr", "1a", 0, 0, 0], ["Sr", "2g", 0, 0, 0.2745], ["Ca", "2h", 0.5, 0.5, 0.1369], ["Ca", "2h", 0.5, 0.5, 0.4111], ["Mg", "1b", 0, 0, 0.5]], "relaxed_in": "r²SCAN", "starting_structure": "a calculated one from the Alexandria database"}, "values": {"plasma_frequency_eV": 3.35, "rms_fermi_velocity_1e5_m_per_s": 4.01, "resistivity_times_mean_free_path_1e-16_ohm_m2": 19.2, "lowest_plasma_frequency_eV": 3.08, "highest_plasma_frequency_eV": 3.48, "resistivity_times_mean_free_path_along_best_axis_1e-16_ohm_m2": 18.4, "resistivity_times_mean_free_path_along_worst_axis_1e-16_ohm_m2": 21.0}, "ground_state": {"method": "r²SCAN", "program": "dft", "energy_above_hull_meV_per_atom": 33, "magnetic_order": "none"}, "notes_on_the_results": {"notes": ["The plasma frequency is 3.48 eV in the ab plane and 3.08 along c, with a root mean square of 3.35. On their own k-mesh, these sums have 1.21 states per eV and atom at the Fermi level.", "The resistivity times λ is 18.4 × 10⁻¹⁶ Ω m² in the ab plane and 21.0 along c, with a harmonic mean of 19.2."]}, "run_times": {"this_property": ["r²SCAN single point with band energies (8 atoms, 128 k-points, bands at 40 k-points): 22 s on 4 vCPUs (AMD EPYC).", "r²SCAN single point with band energies, 10 runs (8 atoms, 128 k-points): from 13 s (bands at 77 k-points) to 69 s (bands at 2,640 k-points) on 16 vCPUs (AMD EPYC), summing to 3.6 min.", "BoltzTraP2, band interpolation and Boltzmann transport, 6 runs (8 atoms, 9 bands): from 3 s (40 irreducible k-points) to 48 s (2,640 irreducible k-points) on 4 vCPUs, summing to 73 s.", "Together these used 64 vCPU-minutes."]}}